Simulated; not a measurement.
{"formula": "NaAcSiSe4", "space_group": "P2_1/m", "property": "relaxed structure and formation energy", "method": {"name": "r²SCAN+rVV10", "program": "dft", "known_error": "On compounds with a large volume per atom in our tests, it missed measured formation enthalpies by 0.06 eV per atom and volumes by 1.7% on average."}, "notes": ["The values with spin–orbit coupling rest on a further run, with no atom moved. All the others leave it out.", "The hull is built from a list of measured and predicted phases of these elements, in the same method. Most of those were relaxed by a learned potential and then loosely by DFT, which in a few left the potential's cell as it was.", "A label such as Se1 counts that element's sites, in the structure's order.", "The formation energy is relative to bcc Na, fcc Ac, diamond Si and trigonal Se.", "Our list of phases has no other structure of this formula, so none was compared.", "Actinium has no stable isotope, so this crystal is radioactive.", "The gap in r²SCAN+rVV10 is typically 20 to 30% too narrow, by our tests."], "values": {"formation_energy_eV_per_atom": -1.419, "energy_above_hull_meV_per_atom": 0, "cohesive_energy_eV_per_atom": 4.36, "band_gap_eV": 2.48, "gap_is_direct": false, "least_direct_gap_eV": 2.59, "density_g_per_cm3": 5.1, "volume_Å3_per_atom": 27.64, "magnetic_order": "none", "formation_energy_with_spin_orbit_eV_per_atom": -1.415, "band_gap_with_spin_orbit_eV": 2.42, "least_direct_gap_with_spin_orbit_eV": 2.56, "dimensions_of_bonding": 3, "is_polar": false, "nearest_neighbours_Å": {"Si–Se": 2.23, "Na–Se": 3.07, "Ac–Se": 3.08}, "neighbours": {"Na": "8 Se at 3.07 to 3.66 Å", "Ac": "8 Se (6 at 3.08 to 3.20 and 2 at 3.61 Å) [1 more Se at 4.05 Å]", "Si": "4 Se (1 at 2.23, 2 at 2.27 and 1 at 2.30 Å) [SiSe₄ tetrahedron, angles 102 to 116°]", "Se1": "1 Si at 2.23 Å, 3 Na (1 at 3.07 and 2 at 3.66 Å) and 1 Ac at 3.08 Å", "Se2": "1 Si at 2.30 Å, 3 Ac (1 at 3.15 and 2 at 3.61 Å) and 1 Na at 3.48 Å", "Se3": "1 Si at 2.27 Å, 2 Na at 3.08 and 3.16 Å and 2 Ac at 3.17 and 3.20 Å"}, "shortest_distances_of_other_pairs_Å": {"Ac–Si": 3.66, "Na–Si": 3.71}, "lowest_mixture_of_other_formulas": [{"formula": "Na2SiSe3", "space_group": "P2_1/c", "share_of_atoms": 0.429, "formation_energy_eV_per_atom": -1.006, "structure_is_by_analogy": true}, {"formula": "AcSiSe3", "space_group": "P2_1/c", "share_of_atoms": 0.357, "formation_energy_eV_per_atom": -1.51, "structure_is_from": "Alexandria"}, {"formula": "AcSe2", "space_group": "P2_1/c", "share_of_atoms": 0.214, "formation_energy_eV_per_atom": -2.076, "structure_is_by_analogy": true}], "energy_above_that_mixture_meV_per_atom": -4}, "structure": {"cell": {"a": 6.908, "b": 6.929, "c": 8.406, "beta": 105.87}, "sites": [["Na", "2e", 0.2466, 0.25, 0.0561], ["Ac", "2e", 0.2306, 0.25, 0.5556], ["Si", "2e", 0.7804, 0.25, 0.7091], ["Se", "2e", 0.5785, 0.25, 0.8764], ["Se", "2e", 0.6209, 0.25, 0.4305], ["Se", "4f", 0.0052, 0.0048, 0.241]], "relaxed_in": "r²SCAN+rVV10", "before_relaxation": {"source": "a calculated one from the Alexandria database", "space_group": "P2_1/m", "cell": {"a": 6.986, "b": 6.996, "c": 8.696, "beta": 104.22}, "sites": [["Na", "2e", 0.2186, 0.25, 0.0414], ["Ac", "2e", 0.2324, 0.25, 0.5542], ["Si", "2e", 0.7733, 0.25, 0.702], ["Se", "2e", 0.567, 0.25, 0.8643], ["Se", "2e", 0.6231, 0.25, 0.4341], ["Se", "4f", 0.0121, 0.0045, 0.251]]}}, "notes_on_the_results": {"notes": ["DFT reaches this structure both by itself and after a learned potential has taken the relaxation's first steps. No distortion of lower symmetry was looked for, except any that an order of spins or orbitals brings, so the crystal may be unstable against one.", "Through its 8 Se, Na shares faces with 2 Ac, edges with 4 Na, 2 Ac and 3 Si, and corners with 2 Na, 4 Ac and 2 Si. Through its 8 Se, Ac shares faces with 2 Na, edges with 2 Na, 4 Ac and 4 Si, and corners with 4 Na and 2 Ac. Through its 4 Se, Si shares edges with 3 Na and 4 Ac, and corners with 2 Na.", "No moments survive from a start with parallel spins.", "The band gap is indirect, from Γ to the zone-boundary point k = (0.5, 0, 0). The least direct gap lies at the zone-boundary point k = (0.5, 0, 0). Here k is in the reciprocal axes of the conventional cell."]}, "run_times": {"relaxation_and_ground_state": ["The learned potential PET-MAD, first guess at the structure, which DFT may not use (14 atoms): 11 s on 4 vCPUs (AMD EPYC).", "r²SCAN+rVV10 single point, 3 runs (14 atoms): from 21 s (3×3×3 k-mesh) to 85 s (24 k-points, spin-polarised) on 4 vCPUs, summing to 2.8 min.", "r²SCAN+rVV10 single point (14 atoms, 96 k-points): 14 s on 16 vCPUs (Intel Xeon).", "r²SCAN+rVV10 relaxation, 2 runs (14 atoms): 29 s (18 k-points, 7 steps) and 4.7 min (24 k-points, 10 steps) on 16 vCPUs.", "r²SCAN+rVV10 single point with band energies, 2 runs (14 atoms, 24 k-points): 10 s (bands at 38 k-points) and 29 s (bands at 85 k-points) on 16 vCPUs.", "r²SCAN+rVV10 single point with band energies (14 atoms, 24 k-points, bands at 10 k-points): 35 s on 4 vCPUs (AMD EPYC).", "r²SCAN+rVV10+SOC single point with band energies (14 atoms, 3×3×3 k-mesh, bands at 13 k-points): 1.8 min on 16 vCPUs (Intel Xeon).", "Together these used 2.3 vCPU-hours."]}}